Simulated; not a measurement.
{"formula": "La10Sn3Sb3", "space_group": "P-62m", "property": "Bader charges", "method": {"name": "r²SCAN, with Bader's analysis of the density", "program": "our DFT code", "known_error": "In our tests on over 100 crystals, our DFT code's and VASP's mean charges of an element differed by 0.01 e in the median, and by about 0.3 e at most, in perchlorates, where our DFT code's match a calculation with all the electrons."}, "notes": ["Sites are numbered by element in the order of the structure's list, and are given only where an element's atoms differ by 0.05 e or more.", "A Bader charge is not an oxidation state: in a salt it's usually smaller, and in an alloy it also counts how the atoms share the space.", "Our own script averages the atoms' charges, and gives any maximum of the density on a bond between two like atoms of a non-metal or metalloid to those atoms.", "Electrons between the atoms, as in an electride, count as an atom's unless the density has a maximum there.", "The values leave out spin–orbit coupling.", "The remaining notes are on the crystal's structure and ground state.", "r²SCAN can give a metal moments that are too large, or that the real one lacks, and can choose the wrong order."], "values": {"mean_charges_e": {"La": 1.12, "Sn": -1.94, "Sb": -1.81}, "charges_of_unlike_sites_e": {"La1": 1.19, "La2": 1.11, "La3": 1.08}, "mean_basin_volumes_Å3": {"La": 29.0, "Sn": 42.7, "Sb": 42.1}}, "structure": {"cell": {"a": 9.622, "c": 6.791}, "sites": [["La", "3f", 0.259, 0, 0], ["La", "3g", 0.74, 0, 0.5], ["La", "4h", "1/3", "2/3", 0.2485], ["Sn", "3f", 0.6158, 0, 0], ["Sb", "3g", 0.3821, 0, 0.5]], "relaxed_in": "r²SCAN", "starting_structure": "a calculated one from the Alexandria database"}, "ground_state": {"method": "r²SCAN", "program": "our DFT code", "energy_above_hull_meV_per_atom": 8, "magnetic_order": "ferromagnetic"}, "run_times": {"this_property": ["Our DFT code, r²SCAN single point with Bader charges (16 atoms, 200 k-points, spin-polarised): 8.8 min on 16 vCPUs (AMD EPYC)."]}}